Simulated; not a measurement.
{"formula": "ScTiCo4", "space_group": "F-43m", "property": "magnetocrystalline anisotropy and orbital moments", "method": {"name": "r²SCAN with spin–orbit coupling, by second variation with a local stand-in for r²SCAN's exchange–correlation kernel in the spins' response", "program": "dft", "known_error": "We haven't tested its orbital moments against measurements."}, "notes": ["Orbital moments are means over a site's atoms, within atomic spheres, in second variation, and positive where parallel to the atom's spin.", "The finest k-mesh has 512 points, with 55 empty bands and a smearing of 0.1 eV.", "The remaining notes are on the crystal's structure and ground state.", "r²SCAN puts the magnetic metals Cr, Fe and Co too low in energy beside many of their compounds, so one that has been made can seem unstable, most of all where that element is among its competing phases.", "r²SCAN can give a metal moments that are too large, or that the real one lacks, and can choose the wrong order."], "values": {"anisotropy_constant_MJ_per_m3": null, "spin_magnetisation_T": 0.58, "orbital_moments_μB": {"spins along a": {"Sc": -0.012, "Ti": -0.027, "Co": 0.069}}}, "structure": {"cell": {"a": 6.79}, "sites": [["Sc", "4a", 0, 0, 0], ["Ti", "4c", 0.25, 0.25, 0.25], ["Co", "16e", 0.625, 0.625, 0.625]], "relaxed_in": "r²SCAN", "starting_structure": "a calculated one from the Alexandria database"}, "ground_state": {"method": "r²SCAN", "program": "dft", "energy_above_hull_meV_per_atom": 41, "magnetic_order": "ferrimagnetic"}, "notes_on_the_results": {"notes": ["In the calculated order, spins are parallel out to 2.40 Å, and opposed in all of the Co–Ti pairs at 2.82 Å. The real crystal's pattern can be another.", "Spin–orbit coupling is added to the collinear state by second variation. In r²SCAN the spin moments within atomic spheres are Sc −0.36, Ti −0.90, Co 1.53 μB.", "The crystal and its order are cubic, so to second order in the coupling no direction is favoured. The fourth-order constant that is left isn't calculated. In a metal it is usually some hundredths of a MJ/m³, but can be much more where an atom has a large orbital moment."]}, "run_times": {"this_property": ["r²SCAN single point with force-theorem magnetic anisotropy (6 atoms, 8×8×8 k-mesh, spin-polarised): 43 s on 4 vCPUs (AMD EPYC)."]}}